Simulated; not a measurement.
{"property": "core-level binding energies and their shifts (XPS)", "surface": "hydroxylated MgO(111), with 13.1 bridging OH per nm²", "species": "O (oxygen atom), adsorbed whole. It is bonded to 1 O of the surface. It accepts 2 hydrogen bonds.", "structure_from": "r²SCAN+rVV10 in our DFT code relaxed it, after a search with a learned potential. It's the lowest structure found in which the adsorbate stays whole, but the search also met a lower product of a reaction. In that functional it lies at -0.90 eV from the clean slab and the free adsorbate.", "series": ["Core levels after adsorption of single atoms on hydroxylated MgO(111), with 13.1 bridging OH per nm², changing the element", "Core levels after adsorption of OHx on hydroxylated MgO(111), with 13.1 bridging OH per nm², changing the number of H", "Core levels after adsorption of O on hydroxylated crystalline oxides, changing the oxide"], "slab": "The slab was cut from the bulk crystal, with 3 layers of Mg, of which the lowest is held. Both its outer planes are of OH. Here its cell has 24 H, 49 O and 36 Mg in all, on 0.91 nm², which makes 1.09 of the added species per nm².", "definition": "A binding energy is the energy that takes one electron out of that atom's core shell, with the other electrons relaxed and the nuclei held, as in the main line of an X-ray photoelectron spectrum (XPS). It counts from the clean face's vacuum level, with the substrate's own lines held where they are on the clean face, as spectra are aligned in practice. A measured spectrum counts from the sample's Fermi level, and so lies several eV lower, so it's the distances between the lines here, the substrate's included, that compare with one. A shift is this line less the other, so that a positive one is a higher binding energy. Its initial-state part is the change in the depth of the shell's Kohn–Sham level without a hole, and its final-state part is the rest, which is negative where the hole is better screened. Satellites, multiplets and vibrations are left out.", "method": "Plane-wave PAW DFT in VASP 6.6.1, in r²SCAN, HSE06 and PBEsol, all on that one structure, with a cutoff of 450 eV, real-space projectors, Gaussian smearing of 0.05 eV, the Γ point, and the Coulomb kernel cut off across the vacuum. The PAW files are H, O and Mg_GW. Each energy is the difference of two self-consistent total energies, with and without the hole (ΔSCF). The hole is spherical and has no spin, and the rest of the core is frozen. The runs have no spin. The electron leaves the slab. Our own classical correction turns the thin slab, with a hole in every cell, into a thick solid with one hole. It treats the hole as a charge in a layered dielectric (after Komsa and Pasquarello, Phys. Rev. Lett. 110, 095505, 2013), whose permittivity is the slab's own answer to a field in r²SCAN. With a hole the bands' fillings are held, with few or no empty bands, so VASP's warnings of too few bands and of their order are expected. The energy is minimised until a step gains under 3 meV, or for at most 16 steps (twice, if those still gain over 30), in PBEsol from the ground state's orbitals, and then in each other functional from the last one's. That aims at the state which grows out of the ground state, though where the hole pulls an empty level down, electrons can drift into it. Charges are Bader's, from critic2, and count the hole's own. They're only a rough guide to a shift, since a hole makes its atom's basin swell, and the border between two atoms of one element moves easily. So a species' gain of Bader electrons overstates what the hole draws from the slab, most of all where its atom is bonded to the surface. A bond here is a distance within about 0.4 Å of the sum of two covalent radii.", "scale": "The calculation gives only differences, so each functional is made to match one measured line of each element, which no shift depends on: O 1s at 539.9 eV in H2O gas (as given by Ozaki et al., 2016); Mg 2p3/2 at 49.5 eV from the Fermi level in magnesium (as given by the X-Ray Data Booklet), with HSE06 made to match r²SCAN on MgCp2 gas instead. ", "known_errors": "Our lab check was on OH, water and small molecules on oxides, half of them on TiO₂. r²SCAN missed 14 measured shifts between two lines of one element in one sample by 0.30 eV on average, or 11% of their mean size (HSE06 by 0.31 eV and PBEsol by 0.29 eV), and by 1.1 at most, and had the right sign in 14 of the 14 of 0.2 eV or more. It missed 4 distances between lines of unlike elements by 0.34 eV on average, or 0.16% (HSE06 by 0.26 eV and PBEsol by 0.53 eV), and by 0.5 at most. That met our own marks. The scale of Mg is set in a metallic crystal, and carries over to other materials less well. On such scales r²SCAN's binding energies of gases were off from measurements by -0.1 to +0.1 eV for Sn, -1.2 to -0.3 eV for Ti, -1.1 to -0.3 eV for Cr, +0.3 to +0.4 eV for Fe and +0.2 to +0.9 eV for Co (at most 0.3%), and no other element was tested. A distance between such a line and another element's has that error too, and shifts between like compounds should be surer. On the molecules by which we chose the PAW files, r²SCAN's shifts differed on average from those of all-electron PySCF, whose whole core relaxes, by 0.03 eV for O (2%; 8 molecules; 0.05 eV in the final-state part alone) and 0.29 eV for Mg (12%; 4 molecules; 0.07 eV in the final-state part alone). In tests on a few insulators and semiconductors, a line moved by 0.03 eV on average and 0.16 at most with the holes twice as far apart, at the same coverage (21 holes, in PBEsol); by 0.03 eV on average and 0.10 at most with a thicker slab (9 holes, in PBEsol); by 0.01 eV on average and 0.08 at most with a finer k-mesh (15 holes, in PBEsol); by 0.03 eV on average and 0.13 at most with a cutoff of 600 eV and exact projectors (9 holes, in r²SCAN). Between our thin slabs of one compound, the distance of the substrate's own lines from each other varies by up to about 0.4 eV (0.7 in SrTiO₃). No shift of a surface species from a free molecule was checked against measurements, and such a one also has the error of the face's vacuum level. The lines are for this coverage, and include the field of the species in the other cells. In three PBEsol tests outside metals, a quarter of the coverage moved a line by 0.14 to 0.37 eV, or 14 to 27% of the species' change to the vacuum level. A line also depends on its structure: bonds 0.02 Å shorter moved one molecule's Hf 4f by 0.22 eV.", "substrate": {"about": "Its own lines are of a hole on one atom near the clean slab's middle, which is only 3 Å under its outermost atoms, moved by their initial-state shifts to the mean of that element's atoms there.", "binding_energy_eV": {"Mg 2p3/2": {"r²SCAN": 51.51, "HSE06": 51.55, "PBEsol": 51.35}, "O 1s": {"r²SCAN": 532.23, "HSE06": 532.09, "PBEsol": 532.36}}, "electronic_permittivity_in_the_slab's_middle_in_r²SCAN": 2.9, "change_of_the_vacuum_level_from_the_clean_face's_in_r²SCAN_eV": 1.48}, "lines": [{"line": "O 1s", "atom": "O1", "which_is": "O, bonded to O of the surface", "atoms_like_it_with_itself": 1, "bond_lengths_ang": {"surface O": [1.5]}, "hydrogen_bonds": ["accepted from O, 1.90 Å from the H", "accepted from O, 1.90 Å from the H"], "height_over_the_clean_face's_outermost_heavy_atom_ang": 1.5, "rerun": "So r²SCAN and HSE06 were run again from r²SCAN's own ground state, which stops sooner, with less of that transfer, and those are the values here. Where a transfer is real, the first value may be the better one. PBEsol's correction for the images takes the new dipole too. At first r²SCAN gave 533.62 eV.", "doubt": "Its energy was slow to settle, probably as electrons drifted into a level that the hole pulls down. So every functional's value may include some or all of that transfer, and a measured line may be split, or lie higher. ", "binding_energy_eV": {"r²SCAN": 533.79, "HSE06": 533.93, "PBEsol": 533.78}, "shifts": [{"from": "the substrate's own line", "eV": {"r²SCAN": 1.56, "HSE06": 1.84, "PBEsol": 1.42}, "initial-state_part_in_r²SCAN_eV": 1.54, "final-state_part_in_r²SCAN_eV": 0.02}, {"from": "free H2O's O bonded to 2 H", "eV": {"r²SCAN": -6.11, "HSE06": -5.97, "PBEsol": -6.12}, "initial-state_part_in_r²SCAN_eV": -2.83, "final-state_part_in_r²SCAN_eV": -3.28}], "in_r²SCAN": {"bader_charge_without_and_with_the_hole_e": [-0.59, -0.25], "species'_gain_of_bader_electrons_with_the_hole": 0.65, "correction_for_the_hole's_images_already_included_eV": 3.09}}, {"line": "O 1s", "atom": "O2", "which_is": "surface O bonded to H and 3 Mg, and to O of the species", "atoms_like_it_with_itself": 1, "bond_lengths_ang": {"H": [0.97], "Mg": [2.19, 2.19, 2.31], "species O": [1.5]}, "hydrogen_bonds": ["donated to O, 2.18 Å from the H", "donated to O, 2.18 Å from the H"], "height_over_the_clean_face's_outermost_heavy_atom_ang": 0.2, "doubt": "Its energy was slow to settle, probably as electrons drifted into a level that the hole pulls down. So every functional's value may include some or all of that transfer, and a measured line may be split, or lie higher. ", "binding_energy_eV": {"r²SCAN": 536.55, "HSE06": 536.41, "PBEsol": 536.61}, "shifts": [{"from": "the substrate's own line", "eV": {"r²SCAN": 4.32, "HSE06": 4.33, "PBEsol": 4.25}, "initial-state_part_in_r²SCAN_eV": 3.89, "final-state_part_in_r²SCAN_eV": 0.43}], "in_r²SCAN": {"bader_charge_without_and_with_the_hole_e": [-0.95, -0.65], "correction_for_the_hole's_images_already_included_eV": 3.09}}], "agreement_of_the_functionals": {"shifts_whose_sign_they_agree_on": 3, "shifts_whose_sign_they_disagree_on": 0, "their_mean_span": "0.22 eV, or 5% of the shifts' mean size"}, "clean_face's_top_atoms'_binding_energies_in_r²SCAN_eV": ["O bonded to H and 3 Mg, 0.0 Å deep: 534.41", "O bonded to 6 Mg, 2.3 Å deep: 532.23"], "structure": {"about": "In Å, with z along the outward normal. The atoms with lines are numbered, and the rest of the species and the slab's nearest atoms follow.", "cell_ang": [[10.276, 0.0, 0.0], [-5.138, 8.899, 0.0], [0.0, 0.0, 20.0]], "atoms": ["O1 0.00 0.00 0.00", "O2 0.84 0.00 -1.24", "H 1.73 0.00 -0.86", "H -1.36 -1.15 -0.66", "H -1.36 1.15 -0.66", "Mg 1.58 -1.56 -2.60", "Mg 1.58 1.55 -2.60", "Mg -1.02 0.00 -2.62", "O -1.79 -1.47 -1.48", "O -1.79 1.46 -1.48", "O 3.24 -1.46 -1.45", "O 3.24 1.45 -1.45", "H 0.66 2.74 -0.54", "H 0.66 -2.74 -0.54", "O 2.42 0.00 -3.70", "O 0.72 2.95 -1.47", "O 0.72 -2.95 -1.47", "O -0.11 1.47 -3.76", "O -0.11 -1.47 -3.76", "H 3.33 1.66 -0.52", "H 3.33 -1.66 -0.52", "Mg 4.18 0.00 -2.49"]}, "run_times": ["the ground state of a slab in VASP, in PBEsol and then r²SCAN and then HSE06, with its answer to a field (109 atoms): 458 s on 16 vCPUs (AMD EPYC).", "a core hole of a slab in VASP, in PBEsol and then r²SCAN and then HSE06, 2 runs (109 atoms): 398 to 496 s each on 16 vCPUs (AMD EPYC, Intel Xeon).", "a core hole of a slab in VASP, in r²SCAN and then HSE06 (109 atoms): 412 s on 16 vCPUs (AMD EPYC)."]}